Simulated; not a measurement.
{"formula": "Hf2GaC", "space_group": "P6_3/mmc", "property": "relaxed structure and formation energy", "method": {"name": "r²SCAN", "program": "dft", "known_error": "On alloys and other crystals with few anions or none in our tests, it missed measured formation enthalpies by 0.05 eV per atom and volumes by 1.5% on average. Its competing phases and elements may have used any of our builds. Put on one zero, their energies agreed within 0.13 meV per atom in nine of ten, but about one magnetic run in fifty ended in another state."}, "notes": ["A learned potential took the relaxation's first steps, and DFT finished it. No distortion of lower symmetry was looked for, except any that an order of spins or orbitals brings, so the crystal may be unstable against one.", "The values with spin–orbit coupling rest on a further run, with no atom moved. All the others leave it out.", "The hull is built from a list of measured and predicted phases of these elements, in the same method. Most of those were relaxed by a learned potential and then loosely by DFT, which in a few left the potential's cell as it was.", "In our tests the cohesive energies of 22 transition metals missed by 0.4 eV per atom on average, and a compound carries its elements' errors in proportion.", "The states at the Fermi level are averaged over about 0.1 eV.", "Our list of phases has no other structure of this formula, so none was compared."], "structure": {"cell": {"a": 3.279, "c": 13.929}, "sites": [["Hf", "4f", "1/3", "2/3", 0.5894], ["Ga", "2c", "1/3", "2/3", 0.25], ["C", "2a", 0, 0, 0]], "relaxed_in": "r²SCAN", "before_relaxation": {"source": "a calculated one, made by putting other elements into a structure from the Materials Project or the Crystallography Open Database and relaxing it with the learned potential PET-OMat", "space_group": "P6_3/mmc", "cell": {"a": 3.285, "c": 14.101}, "sites": [["Hf", "4f", "1/3", "2/3", 0.5883], ["Ga", "2c", "1/3", "2/3", 0.25], ["C", "2a", 0, 0, 0]]}}, "values": {"formation_energy_eV_per_atom": -0.846, "energy_above_hull_meV_per_atom": 20, "cohesive_energy_eV_per_atom": 6.64, "band_gap_eV": 0.0, "states_at_fermi_level_per_eV_per_atom": 0.25, "unenhanced_sommerfeld_coefficient_mJ_per_K2_per_mol_of_atoms": 0.59, "density_g_per_cm3": 11.24, "volume_Å3_per_atom": 16.21, "magnetic_order": "none", "formation_energy_with_spin_orbit_eV_per_atom": -0.848, "band_gap_with_spin_orbit_eV": 0.0, "states_at_fermi_level_with_spin_orbit_per_eV_per_atom": 0.25, "dimensions_of_bonding": 3, "is_polar": false, "nearest_neighbours_Å": {"Hf–C": 2.27, "Hf–Ga": 2.93}, "neighbours": {"Hf": "3 C at 2.27 Å, 3 Ga at 2.93 Å and 9 Hf (3 at 3.13 and 6 at 3.28 Å)", "Ga": "6 Hf at 2.93 Å and 6 Ga at 3.28 Å [anticuboctahedron]", "C": "6 Hf at 2.27 Å [CHf₆ octahedron]"}, "lowest_mixture_of_other_formulas": [{"formula": "Hf3GaC2", "space_group": "P6_3/mmc", "share_of_atoms": 0.75, "formation_energy_eV_per_atom": -0.954, "structure_is_from": "Alexandria"}, {"formula": "HfGa", "space_group": "I4_1/amd", "share_of_atoms": 0.25, "formation_energy_eV_per_atom": -0.604, "structure_is_by_analogy": true}], "energy_above_that_mixture_meV_per_atom": 20}, "notes_on_the_results": {"notes": ["Through its 3 C, Hf shares edges with 3 Hf, and corners with 9 Hf (Hf–C–Hf 93 to 180°). That count leaves out Ga.", "The formation energy is relative to hcp Hf, α-Ga and graphite.", "The HfGa in the mixture lies 29 meV per atom below a measured form, which is in space group Pbcm (COD 1522450).", "The relaxed crystal is itself among the listed phases, one built by analogy with a form of Hf₂InC.", "No lower state came from starting with parallel spins."]}, "run_times": {"relaxation_and_ground_state": ["The learned potential PET-MAD, first guess at the structure, which DFT may not use (8 atoms): 11 s on 4 vCPUs (AMD EPYC).", "r²SCAN single point, 5 runs (8 atoms): from 7 s (98 k-points, spin-polarised) to 19 s (900 k-points) on 4 vCPUs (AMD EPYC), summing to 54 s.", "r²SCAN relaxation (8 atoms, 363 k-points, 5 steps): 11 s on 4 vCPUs (AMD EPYC).", "r²SCAN single point with band energies (8 atoms, 432 k-points, bands at 150 k-points): 18 s on 4 vCPUs (AMD EPYC).", "r²SCAN single point with density of states (8 atoms, 243 k-points, 1,944-point k-mesh for the density of states): 11 s on 4 vCPUs (AMD EPYC).", "r²SCAN+SOC single point with density of states (8 atoms, 243 k-points, 1,944-point k-mesh for the density of states): 20 s on 16 vCPUs (AMD EPYC).", "Together these used 12 vCPU-minutes."]}}